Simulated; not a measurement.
{"formula": "YMg5Ni2", "space_group": "Immm", "property": "electric field gradients and quadrupole couplings", "method": {"name": "r²SCAN", "program": "our DFT code", "known_error": "In our tests on 74 crystals, 83 quadrupole couplings of various elements lay typically 10% from the measured ones, and within 25% four times in five, though small ones can be far off."}, "notes": ["The gradients are for atoms at rest. Vzz is the tensor's principal value of largest size. A coupling is the size of eQVzz/h, for the isotope's tabulated quadrupole moment Q (Stone, IAEA, INDC(NDS)-0833, 2021). A site's number counts its element's sites in the structure's order.", "The gradient at Ni is less sure than the known error says. In our repeats of gradients over 0.3 × 10²¹ V/m² that passed our other checks, our DFT code's and VASP's sizes differed by over a quarter at 17 of 48 sites of Ni and 12 of 44 of Ir, against 4% of all others."], "caution": "Some of these results are doubtful; see the notes after them.", "structure": {"cell": {"a": 4.093, "b": 8.083, "c": 9.535}, "sites": [["Y", "2a", 0, 0, 0], ["Mg", "2d", 0.5, 0, 0.5], ["Mg", "8l", 0, 0.1846, 0.3358], ["Ni", "4j", 0.5, 0, 0.2252]], "relaxed_in": "r²SCAN", "starting_structure": "a guess, made by putting other elements into a known structure and scaling its cell"}, "values": {"sites": {"Y": {"Vzz_1e21_V_per_m2": 8.96, "asymmetry": 0.06}, "Mg1": {"Vzz_1e21_V_per_m2": -1.64, "asymmetry": 0.3, "Vzz_axis": "along c (towards a neighbouring Ni)", "isotope": "25Mg", "quadrupole_coupling_size_MHz": 7.87, "highest_NQR_line_MHz": 2.32}, "Mg2": {"Vzz_1e21_V_per_m2": -1.14, "asymmetry": 0.67, "Vzz_axis": "at 21° to its shortest bond (to Ni)", "isotope": "25Mg", "quadrupole_coupling_size_MHz": 5.49, "highest_NQR_line_MHz": 1.53}, "Ni": {"Vzz_1e21_V_per_m2": -0.99, "asymmetry": 0.86, "isotope": "61Ni", "quadrupole_coupling_size_MHz": 3.86, "highest_NQR_line_MHz": 2.16}}}, "ground_state": {"method": "r²SCAN", "program": "our DFT code", "energy_above_hull_meV_per_atom": 68, "magnetic_order": "none"}, "notes_on_the_results": {"notes": ["At Y and Ni, a coarser mesh of k-points may change the gradient by up to a quarter, or by 0.04 × 10²¹ V/m² where it is small.", "Where the asymmetry is near 1, Vzz's sign and axis say little."]}, "run_times": {"this_property": ["Our DFT code, r²SCAN single point with electric field gradients, 2 runs (8 atoms): 11 s (1,200 k-points) and 21 s (2,880 k-points) on 16 vCPUs (AMD EPYC)."]}}